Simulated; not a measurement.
{"formula": "In2GeS4", "space_group": "Pnma", "property": "point defect", "of": {"defect": "interstitial H"}, "method": {"name": "HSE06 supercell at one k-point, with the atoms held where r²SCAN left them after a search in PBEsol, and corrected for its size", "program": "VASP 6.6.1, with our DFT code for the band gap and the permittivities, and pydefect 0.10.1 for the correction", "known_error": "Hydrogen's levels were 0.09 eV from measured ones on average in eight semiconductors."}, "notes": ["Charges from +1 to −1 were calculated, in a supercell of 84 atoms whose images lie 11.7 Å apart. There, at one mean-value k-point, away from Γ, VASP relaxed twelve defect structures with PBEsol, and then, with r²SCAN, the best at each charge that the defect held. A relaxation stops, often at its first step in the second functional, once it is predicted to gain under 4 meV more in the first or 8 meV in the second, and that gain is counted. One that runs out of steps may have up to 50 meV left. The size correction (after Kumagai and Oba) uses a static permittivity of 13 to 21 by axis.", "Only its likeliest places were calculated, so a lower one may have been missed. Only the nearest neighbours are listed, so longer bonds may be left out."], "values": {"host_band_gap_eV": 1.29, "stable_charges": [1, -1], "transition_levels": [{"charges": "+1/-1", "above_valence_band_eV": 1.16, "below_conduction_band_eV": 0.14}]}, "structure": {"cell": {"a": 12.707, "b": 3.891, "c": 12.839}, "sites": [["In", "4c", 0.0711, 0.25, 0.0955], ["In", "4c", 0.1247, 0.25, 0.6371], ["Ge", "4c", 0.3189, 0.25, 0.8662], ["S", "4c", 0.0889, 0.25, 0.4478], ["S", "4c", 0.265, 0.25, 0.1877], ["S", "4c", 0.3803, 0.25, 0.4741], ["S", "4c", 0.4673, 0.25, 0.7421]], "relaxed_in": "r²SCAN", "starting_structure": "a guess, made by putting other elements into another crystal's structure, and relaxing or resizing it with learned potentials"}, "ground_state": {"method": "r²SCAN", "program": "our DFT code", "energy_above_hull_meV_per_atom": 43, "magnetic_order": "none"}, "notes_on_the_results": {"notes": ["VASP then ran HSE06 on three of the defect's structures and on the perfect cell, with the atoms held. Those are the states that were stable in r²SCAN or might become so, and the hybrid hasn't tested any other charge. The valence-band top is the perfect cell's highest level, moved by r²SCAN's step from its k-point to the true top, and the gap of 1.3 eV is HSE06's by our DFT code.", "As the Fermi level rises through the gap, the defect's charge goes from +1 to −1. (+1/−1) lies 1.16 eV above the valence-band top and 0.14 eV below the conduction-band bottom. It takes more than one electron at once (negative U), and there the charge 0 lies 0.12 eV higher by a hydrogen-like estimate.", "Counting from the valence-band top, the study from r²SCAN's energies, in the same gap, has (+1/−1) at 1.08 eV.", "At a charge of +1, it has 1 S at 1.36 Å. At a charge of −1, it has 1 Ge at 1.55 Å.", "The remaining notes are on the crystal's structure and ground state.", "At its size, the gap in r²SCAN is typically 20 to 40% too narrow, by our tests, and can be under half the real one."]}, "run_times": {"this_property": ["Our DFT code, r²SCAN single point (28 atoms, 20 k-points): 21 s on 4 vCPUs (AMD EPYC).", "Our DFT code, HSE06 single point (28 atoms, 24 k-points): 3.4 min on 32 vCPUs (AMD EPYC).", "Our DFT code, r²SCAN single point with band energies (28 atoms, 32 k-points, bands at 4 k-points): 24 s on 4 vCPUs (AMD EPYC).", "Our DFT code, r²SCAN DFPT Γ-point phonons, permittivity and Born charges with their ground state (28 atoms, 40 k-points, 176-point k-mesh for the density and further k-points of its own for the field's response): 5.3 min on 16 vCPUs (AMD EPYC).", "pydefect, finite-size charge corrections, 17 runs: 2 to 4 s each on 4 vCPUs, summing to 46 s.", "Its runs, timed or not, include those on the perfect crystal, and the semilocal search for the defect's structures."]}}